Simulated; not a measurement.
{"formula": "MgAl2Te2Se2", "space_group": "C2", "property": "Seebeck coefficient against doping and temperature", "of": {"carriers": "holes"}, "method": {"name": "Boltzmann equation at a constant relaxation time, on HSE06's bands with spin–orbit coupling, as our own script fitted them to its levels and r²SCAN's", "program": "The DFT code and BoltzTraP2 26.3.1", "known_error": "In our only tests with gaps over 1 eV in r²SCAN, on three oxides and TiCoSb, whose gaps reach 2.2 eV, it fell short of all 14 measured coefficients, typically by a third."}, "notes": ["BoltzTraP2 interpolated the bands from 383 k-points that symmetry leaves distinct, and misses further points near the edges by about 1 meV.", "Each mass is that of one parabolic band with as many holes and the same conductivity or Seebeck coefficient.", "While one sign of carrier conducts, the coefficient depends on how the relaxation time changes with energy, and not on its length. The second set of values has scattering in proportion to the density of states, which in doped crystals missed measurements by more, nearly always falling short, and sometimes had the wrong sign.", "The highest power factor is sought among the dopings of 10¹⁷ to 10²¹ per cm³ that give the coefficient the carriers' own sign, and leave the Fermi level within 0.5 eV of the gap.", "Doping only moves the Fermi level in the static crystal's bands, which is crude at 10²¹ per cm³. Phonon drag and polarons are left out, and whether the crystal can be so doped or so heated isn't calculated.", "The remaining notes are on the crystal's structure and ground state.", "The gap in r²SCAN+rVV10 is typically 20 to 30% too narrow, by our tests.", "With spin–orbit coupling a gap in r²SCAN+rVV10 is usually too narrow, so it needn't be nearer the real one than the gap without."], "caution": "Some of these results are doubtful; see the notes after them.", "structure": {"cell": {"a": 8.35, "b": 11.125, "c": 5.927, "beta": 133.2}, "sites": [["Mg", "2a", 0, 0, 0], ["Al", "2a", 0, 0.4936, 0], ["Al", "2b", 0, 0.7287, 0.5], ["Te", "4c", 0.2256, 0.3515, 0.4817], ["Se", "4c", 0.2258, 0.6212, 0.984]], "relaxed_in": "r²SCAN+rVV10", "starting_structure": "a calculated one from the Open Quantum Materials Database"}, "values": {"net_doping_per_cm3": [1e+18, 1e+19, 1e+20, 1e+21], "seebeck_coefficient_microvolt_per_K": {"300 K": [524, 335, 192, 75], "600 K": [678, 480, 291, 116], "900 K": [727, 529, 333, 142]}, "seebeck_coefficient_with_scattering_by_density_of_states_microvolt_per_K": {"300 K": [393, 203, 56, 57], "600 K": [545, 349, 170, 74], "900 K": [631, 434, 244, 96]}, "seebeck_coefficient_by_axis_microvolt_per_K": {"best conducting": {"300 K": [533, 344, 200, 77], "600 K": [683, 486, 295, 116], "900 K": [729, 530, 333, 139]}, "second": {"300 K": [489, 299, 150, 63], "600 K": [640, 443, 257, 107], "900 K": [710, 512, 317, 143]}, "third": {"300 K": [486, 297, 158, 69], "600 K": [656, 459, 276, 135], "900 K": [742, 544, 351, 183]}}, "conductivity_over_relaxation_time_1e18_per_ohm_m_s": {"300 K": [0.045, 0.44, 3.9, 30], "600 K": [0.033, 0.33, 3.2, 26], "900 K": [0.027, 0.27, 2.7, 23]}, "conductivity_over_relaxation_time_by_axis_1e18_per_ohm_m_s": {"best conducting": {"300 K": [0.11, 1.1, 9.6, 79], "600 K": [0.084, 0.84, 8.1, 70], "900 K": [0.07, 0.7, 6.9, 60]}, "second": {"300 K": [0.02, 0.19, 1.4, 6.9], "600 K": [0.01, 0.1, 0.94, 6.3], "900 K": [0.0075, 0.075, 0.72, 5.7]}, "third": {"300 K": [0.0082, 0.077, 0.57, 3.1], "600 K": [0.0045, 0.044, 0.41, 3.1], "900 K": [0.0036, 0.036, 0.35, 3.1]}}, "fermi_level_below_the_valence_band_top_eV": {"300 K": [-0.08, -0.02, 0.06, 0.17], "600 K": [-0.25, -0.13, -0.01, 0.16], "900 K": [-0.45, -0.27, -0.09, 0.13]}, "conductivity_mass_in_electron_masses": {"300 K": [0.62, 0.64, 0.73, 0.95], "600 K": [0.86, 0.86, 0.89, 1.1], "900 K": [1.0, 1.0, 1.1, 1.2]}, "seebeck_mass_in_electron_masses": {"300 K": [1.3, 1.3, 1.9, 2.6], "600 K": [2.1, 2.1, 2.2, 2.2], "900 K": [2.0, 2.0, 2.0, 1.9]}, "highest_power_factor_over_relaxation_time_1e10_W_per_m_K2_s": {"300 K": 22, "600 K": 41, "900 K": 50}, "doping_at_that_power_factor_per_cm3": {"300 K": 5e+20, "600 K": 5e+20, "900 K": 6e+20}, "seebeck_coefficient_at_that_power_factor_microvolt_per_K": {"300 K": 121, "600 K": 166, "900 K": 183}, "gap_of_these_bands_eV": 2.64}, "ground_state": {"method": "r²SCAN+rVV10", "program": "dft", "energy_above_hull_meV_per_atom": 14, "magnetic_order": "none"}, "notes_on_the_results": {"notes": ["The bands are r²SCAN's, corrected by a fit to HSE06's own levels at 48 k-points. Near the edges the fit misses a point that is left out of it by about 2 meV, on average.", "The bands have a gap of 2.64 eV, against a gap of 2.34 eV in r²SCAN with spin–orbit coupling.", "Within 0.3 eV of their top, the valence bands have maxima at Γ (one valley), at the zone-boundary point k = (1, 0, −0.5) (one valley, 0.08 eV lower), at the zone-boundary point k = (0, 0, 0.5) (one valley, in one spin–orbit branch, 0.12 eV lower) and at Γ (one valley, 0.25 eV lower). Here k is in the reciprocal axes of the conventional cell. Valleys with a barrier of under 15 meV between them count as one. Where the coupling parts the spins, a valley that is named for a point may lie beside it.", "The values without an axis are for grains of all orientations side by side. In so low a symmetry the axes are the conductivity's principal ones, which are found anew at each doping and temperature. It can conduct under 5% as well along the third as it does at best, so the coefficient there is of little use."]}, "run_times": {"this_property": ["r²SCAN single point, 2 runs (7 atoms): 9 s (48 k-points) and 16 s (200 k-points) on 4 vCPUs (AMD EPYC).", "r²SCAN single point with band energies, 2 runs (7 atoms, 48 k-points): 14 s (bands at 25 k-points) and 22 s (bands at 110 k-points) on 4 vCPUs (AMD EPYC).", "r²SCAN+SOC single point with band energies, 6 runs (7 atoms, 48 k-points): from 15 s (bands at 65 k-points) to 26 s (bands at 96 k-points) on 16 vCPUs, summing to 1.9 min.", "Gaussian-process model of a hybrid's correction to the bands, 3 runs: 2 s each on 4 vCPUs (AMD EPYC), summing to 6 s.", "HSE06+SOC single point with band energies, 2 runs (7 atoms, 3×3×3 k-mesh, light settings): 89 s (bands at 17 k-points) and 1.9 min (bands at 21 k-points) on 16 vCPUs (AMD EPYC).", "BoltzTraP2, band interpolation and Boltzmann transport (7 atoms, 16 bands, 383 irreducible k-points): 8 s on 4 vCPUs (AMD EPYC).", "BoltzTraP2, band interpolation and search for valleys (7 atoms, 16 bands, 383 irreducible k-points): 4 s on 4 vCPUs (AMD EPYC).", "Together these used 90 vCPU-minutes."]}}